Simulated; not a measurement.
{"formula": "Y4PtSn8", "space_group": "Pmm2", "property": "Mössbauer parameters", "of": {"nucleus": "119Sn"}, "method": {"name": "r²SCAN", "program": "dft", "known_error": "In our tests its isomer shifts missed 27 measured ones by 0.12 mm/s on average, and its splittings were typically a quarter off, and too large for tin(II)."}, "notes": ["The parameters are for atoms at rest. Velocities are for the γ ray of 23.87 keV. The splitting has the sign of eQVzz, for the excited level's tabulated quadrupole moment Q of −132 mb (Stone, IAEA, INDC(NDS)-0833, 2021). A site's number counts its element's sites in the structure's order.", "The isomer shift is against CaSnO₃ or SnO₂, from the density at the nucleus by a straight line that is fitted to the measured shifts of 27 sites. How well it ranks similar crystals hasn't been tested.", "Spin–orbit coupling is left out, which can move the gradients at and beside Pt and Sn. In our tests it moved some heavy elements' by next to nothing, and Bi's in Bi₂Se₃ by over half.", "Where the asymmetry is near 1, the signs and Vzz's axis say little."], "values": {"sites": {"Sn1": {"isomer_shift_mm_per_s": 2.17, "quadrupole_splitting_mm_per_s": 1.2, "Vzz_1e21_V_per_m2": -14.5, "asymmetry": 0.05, "Vzz_axis": "along c"}, "Sn2": {"isomer_shift_mm_per_s": 1.73, "quadrupole_splitting_mm_per_s": -0.53, "Vzz_1e21_V_per_m2": 5.92, "asymmetry": 0.67, "Vzz_axis": "along a"}, "Sn3": {"isomer_shift_mm_per_s": 2.19, "quadrupole_splitting_mm_per_s": -1.76, "Vzz_1e21_V_per_m2": 19.7, "asymmetry": 0.7, "Vzz_axis": "along c"}, "Sn4": {"isomer_shift_mm_per_s": 1.92, "quadrupole_splitting_mm_per_s": 1.54, "Vzz_1e21_V_per_m2": 16.1, "asymmetry": 1.0}, "Sn5": {"isomer_shift_mm_per_s": 2.24, "quadrupole_splitting_mm_per_s": -1.83, "Vzz_1e21_V_per_m2": 19.5, "asymmetry": 0.94, "Vzz_axis": "along c"}, "Sn6": {"isomer_shift_mm_per_s": 1.94, "quadrupole_splitting_mm_per_s": -1.71, "Vzz_1e21_V_per_m2": 18.7, "asymmetry": 0.8, "Vzz_axis": "along b"}, "Sn7": {"isomer_shift_mm_per_s": 2.15, "quadrupole_splitting_mm_per_s": -1.55, "Vzz_1e21_V_per_m2": 16.9, "asymmetry": 0.82, "Vzz_axis": "along c"}, "Sn8": {"isomer_shift_mm_per_s": 2.17, "quadrupole_splitting_mm_per_s": 1.36, "Vzz_1e21_V_per_m2": -16.3, "asymmetry": 0.13, "Vzz_axis": "along c"}}, "mean_isomer_shift_mm_per_s": 2.06}, "structure": {"cell": {"a": 4.351, "b": 4.387, "c": 17.465}, "sites": [["Y", "1a", 0, 0, 0], ["Y", "1b", 0, 0.5, 0.4827], ["Y", "1c", 0.5, 0, 0.1981], ["Y", "1d", 0.5, 0.5, 0.7009], ["Pt", "1a", 0, 0, 0.7721], ["Sn", "1a", 0, 0, 0.3426], ["Sn", "1a", 0, 0, 0.6251], ["Sn", "1b", 0, 0.5, 0.1608], ["Sn", "1b", 0, 0.5, 0.8617], ["Sn", "1c", 0.5, 0, 0.5161], ["Sn", "1c", 0.5, 0, 0.8631], ["Sn", "1d", 0.5, 0.5, 0.0473], ["Sn", "1d", 0.5, 0.5, 0.3368]], "relaxed_in": "r²SCAN", "starting_structure": "a guess, made by putting other elements into a known structure and scaling its cell"}, "ground_state": {"method": "r²SCAN", "program": "dft", "energy_above_hull_meV_per_atom": 52, "magnetic_order": "none"}, "notes_on_the_results": {"notes": ["At Sn4 the asymmetry is so near 1 that the quadrupole splitting and Vzz have no sign.", "By Löwdin's projections, Sn3's valence shell holds 1.42 s and 2.78 p electrons, of which the p orbital along the axis of Vzz holds 0.78 electrons, and the two across it 1.00 each on average; Sn5's valence shell holds 1.43 s and 2.77 p electrons, of which the p orbital along the axis of Vzz holds 0.78 electrons, and the two across it 0.99 each on average; Sn6's valence shell holds 1.40 s and 2.80 p electrons, of which the p orbital along the axis of Vzz holds 0.79 electrons, and the two across it 1.00 each on average. These counts move charge from anions to cations, so they compare only between sites with like neighbours, and to about 0.03 electron. In our tests such counts followed large changes of a gradient, but not always those of about 10%. In a few test crystals an s electron was worth about +3.6 mm/s of shift, and a p electron −0.4."]}, "run_times": {"this_property": ["r²SCAN single point with electric field gradients, 2 runs (13 atoms): 25 s (256 k-points) and 34 s (576 k-points) on 16 vCPUs (AMD EPYC).", "r²SCAN single point (13 atoms, 256 k-points): 24 s on 16 vCPUs (AMD EPYC).", "Together these used 22 vCPU-minutes."]}}